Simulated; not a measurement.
{"formula": "Hf3Ti2In4", "space_group": "C2/m", "property": "electric field gradients and quadrupole couplings", "method": {"name": "r²SCAN", "program": "dft", "known_error": "In our tests on 74 crystals, none a known magnet or with a U, 83 quadrupole couplings lay typically 10% from the measured ones, but small ones can be far off, and in four salts with nearly degenerate d orbitals Fe's Mössbauer splittings were mostly 1.6 to 3 times too large."}, "notes": ["The gradients are for atoms at rest. Vzz is the tensor's principal value of largest size. A coupling is the size of eQVzz/h, for the isotope's tabulated quadrupole moment Q (Stone, IAEA, INDC(NDS)-0833, 2021). A site's number counts its element's sites in the structure's order.", "Spin–orbit coupling is left out, which can move the gradients at and beside Hf and In. In our tests it moved some heavy elements' by next to nothing, and Bi's in Bi₂Se₃ by over half.", "The gradients are those of the magnetic state, whose order, uneven filling of the orbitals or slight distortion can give a site a gradient or an asymmetry that the structure's symmetry forbids. Where it makes a site's atoms differ, the largest is given. An NQR line leaves out the hyperfine field of that order, which would split it.", "The remaining notes are on the crystal's structure and ground state.", "r²SCAN can give a metal moments that are too large, or that the real one lacks, and can choose the wrong order."], "caution": "Some of these results are doubtful; see the notes after them.", "values": {"sites": {"Hf1": {"Vzz_1e21_V_per_m2": 9.15, "asymmetry": 0.42, "isotope": "177Hf", "quadrupole_coupling_size_MHz": 746, "highest_NQR_line_MHz": 157}, "Hf2": {"Vzz_1e21_V_per_m2": 2.57, "asymmetry": 0.73, "isotope": "177Hf", "quadrupole_coupling_size_MHz": 210, "highest_NQR_line_MHz": 42.4}, "Ti": {"Vzz_1e21_V_per_m2": -3.64, "asymmetry": 0.87, "isotope": "49Ti", "quadrupole_coupling_size_MHz": 21.8, "highest_NQR_line_MHz": 4.28}, "In1": {"Vzz_1e21_V_per_m2": -7.33, "asymmetry": 0.76, "Vzz_axis": "at 41° to its shortest bond (to Ti)", "isotope": "115In", "quadrupole_coupling_size_MHz": 137, "highest_NQR_line_MHz": 21.7}, "In2": {"Vzz_1e21_V_per_m2": -14.5, "asymmetry": 0.32, "Vzz_axis": "at 43° to its shortest bond (to Ti)", "isotope": "115In", "quadrupole_coupling_size_MHz": 270, "highest_NQR_line_MHz": 44.6}}}, "structure": {"cell": {"a": 9.846, "b": 4.075, "c": 9.755, "beta": 108.2}, "sites": [["Hf", "2a", 0, 0, 0], ["Hf", "4i", 0.3313, 0, 0.4364], ["Ti", "4i", 0.336, 0, 0.7819], ["In", "4i", 0.0045, 0, 0.3275], ["In", "4i", 0.3328, 0, 0.11]], "relaxed_in": "r²SCAN", "starting_structure": "a calculated one from the Alexandria database"}, "ground_state": {"method": "r²SCAN", "program": "dft", "energy_above_hull_meV_per_atom": 37, "magnetic_order": "antiferromagnetic"}, "notes_on_the_results": {"notes": ["By Löwdin's projections, In1's p orbital along the axis of Vzz holds 0.93 electrons, and the two across it 0.79 each on average; In2's p orbital along the axis of Vzz holds 1.00 electrons, and the two across it 0.73 each on average. These counts move charge from anions to cations, so they compare only between sites with like neighbours, and to about 0.03 electron. In our tests such counts followed large changes of a gradient, but not always those of about 10%.", "At Hf1, Hf2 and Ti, a coarser mesh of k-points may change the gradient by up to a quarter, or by 0.04 × 10²¹ V/m² where it is small.", "Where the asymmetry is near 1, Vzz's sign and axis say little."]}, "run_times": {"this_property": ["r²SCAN single point with electric field gradients, 2 runs (18 atoms, spin-polarised): 6.2 min (256 k-points) and 22 min (576 k-points) on 16 vCPUs (Intel Xeon).", "r²SCAN single point (18 atoms, 288 k-points, spin-polarised): 7.7 min on 16 vCPUs (Intel Xeon).", "Together these used 9.6 vCPU-hours."]}}